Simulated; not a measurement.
{"formula": "La2MnCo2", "space_group": "Immm", "property": "magnetocrystalline anisotropy and orbital moments", "method": {"name": "r²SCAN with spin–orbit coupling, in the projected form, by second variation, summed by tetrahedra, without the spins' canting", "program": "dft", "known_error": "On 20 ferromagnetic metals in our tests, given their measured structures and orders, it had the measured easy direction for 16 and the anisotropy constant within a factor of two for 10, but another order can reverse its sign. r²SCAN has no unique form for spins that can tilt. On 60 random magnets with small cells, in the DFT code but with smearing, older PAW data and coarser k-meshes, the spin–orbit part in its multicollinear form, which we trust less, differed from the projected form's by a median of 21%, and had the other sign for 6."}, "notes": ["These values belong to the calculated collinear order, which may well not be the real one, and another order would have others.", "The anisotropy is for 0 K, and includes the dipolar energy. We haven't tested the orbital moments against measurements.", "The remaining notes are on the crystal's structure and ground state.", "r²SCAN puts the magnetic metals Cr, Fe and Co too low in energy beside many of their compounds, so one that has been made can seem unstable, most of all where that element is among its competing phases.", "r²SCAN can give a metal moments that are too large, or that the real one lacks, and can choose the wrong order."], "caution": "The crystal's structure or ground state is in some doubt; see the notes after the results.", "values": {"anisotropy_constant_MJ_per_m3": 0.66, "anisotropy_energy_meV_per_magnetic_atom": 0.14, "easy_axis": "[0 0.12 1]", "hard_axis": "a", "direction_is_clear_of_the_k_point_error": true, "orbital_moments_μB": {"spins along [0 0.12 1]": {"La": -0.004, "Mn": 0.016, "Co": 0.053}, "spins along [0 1 −0.05]": {"La": -0.012, "Mn": 0.004, "Co": 0.059}}}, "structure": {"cell": {"a": 4.047, "b": 5.846, "c": 8.732}, "sites": [["La", "4i", 0, 0, 0.2987], ["Mn", "2b", 0, 0.5, 0.5], ["Co", "4g", 0, 0.2521, 0]], "relaxed_in": "r²SCAN", "starting_structure": "a calculated one from the Alexandria database"}, "ground_state": {"method": "r²SCAN", "program": "dft", "energy_above_hull_meV_per_atom": 185, "magnetic_order": "antiferromagnetic"}, "notes_on_the_results": {"notes": ["In the calculated order, spins are parallel out to 2.50 Å, and opposed in all of the Co–Co pairs at 2.90 Å and in none at 2.95 Å. The real crystal's pattern can be another.", "Spin–orbit coupling is added to the collinear state by second variation. In r²SCAN the spin moments within atomic spheres are La ±0.13, Mn ±3.59, Co ±1.20 μB. The magnetic atoms are taken to be those of Mn and Co.", "The easiest direction is [0 0.12 1]. Spins along [0 1 −0.05] cost 0.141 meV per magnetic atom more, and along a, the hardest, 0.148. The barrier between the first two is K = 0.66 MJ/m³, to within about 0.02 from the k-points and how they are summed. The order has less symmetry than the crystal, and this is for the domain whose spins are reversed by the shortest step along [1 1 −1] and kept by that along [111].", "In meV per magnetic atom, the energy along [0 1 −0.05] less that along [0 0.12 1] is made of +0.162 from spin–orbit coupling in second variation with smearing, −0.011 from removing the smearing and −0.010 from the dipolar fields between the atoms (without a sample's shape). Half the change in each element's spin–orbit energy is La +0.068, Mn +0.078, Co +0.008. That splits what two elements cause together equally between them, and would add up to the first part if second order were exact.", "Orbital moments are means over a site's atoms, projected on orthogonalised (Löwdin) atomic orbitals, in second variation, and positive where parallel to the atom's spin.", "The dipolar part is summed over the spin density of the run without spin–orbit coupling. It leaves out each atom's field on itself, taking an atom to be all the points that lie nearest to it. With touching spheres as the atoms, it would be −0.011 meV per magnetic atom, in place of −0.010.", "In its projected form, r²SCAN sees the spin density only along the direction that is being tested, so a tilt of the spins away from that direction has no exchange field. Symmetry lets the spins cant when they lie along some of these directions. The projected form leaves out the energy of that canting, which can exceed the whole anisotropy, and reverse its sign.", "The finest k-mesh has 1,920 points. The directions' energies are summed on it by tetrahedra, which have no smearing but converge more slowly with the k-mesh. The density, the spin and orbital moments and the elements' shares have a Gaussian smearing of 0.1 eV. The PAW data and the cutoff, of 561 eV, are the defaults of the DFT code.", "The remaining notes are on the crystal's structure and ground state.", "In its magnetic order, a distortion strains the crystal by up to 2.4% and shifts atoms by up to 0.01 Å, which is averaged out in the structure that is given."]}, "run_times": {"this_property": ["r²SCAN single point (10 atoms, 240 k-points, spin-polarised): 27 s on 8 vCPUs (Intel Xeon).", "NumPy and SciPy, dipolar sum over the spin density: 4 s on 8 vCPUs (Intel Xeon).", "r²SCAN single point with force-theorem magnetic anisotropy, continued from the converged state (10 atoms, 240 k-points, 1,920-point k-mesh for the non-self-consistent bands, spin-polarised): 6.1 min on 8 vCPUs (Intel Xeon).", "Together these used 53 vCPU-minutes."]}}